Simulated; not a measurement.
{"formula": "K3Cu2CoF9", "space_group": "P4/mmm", "property": "band gap", "method": {"name": "HSE06, without phonons or spin–orbit coupling", "program": "dft", "known_error": "In our tests on 44 magnetic insulators of 3d metals, HSE06 missed the measured gap, mostly an edge of absorption, by 0.7 eV on average, and was usually too wide."}, "notes": ["The least direct gap is taken within one spin.", "HSE06 can hold up moments and open a false gap in a compound that is really a metal, as many with one d electron or a mixed valence are.", "The remaining notes are on the crystal's structure and ground state.", "r²SCAN+U can choose the wrong magnetic order, or give one to a crystal that really has none."], "caution": "Some of these results are doubtful; see the notes after them.", "structure": {"cell": {"a": 4.035, "c": 12.047}, "sites": [["K", "1a", 0, 0, 0], ["K", "2g", 0, 0, 0.3298], ["Cu", "2h", 0.5, 0.5, 0.165], ["Co", "1d", 0.5, 0.5, 0.5], ["F", "1c", 0.5, 0.5, 0], ["F", "2e", 0, 0.5, 0.5], ["F", "2h", 0.5, 0.5, 0.3311], ["F", "4i", 0, 0.5, 0.1653]], "relaxed_in": "r²SCAN+U (U = 2.3 eV on Co)", "starting_structure": "a calculated one, made by putting other elements into a structure from the Materials Project or the Crystallography Open Database and relaxing it with the learned potential PET-OMat"}, "values": {"band_gap_eV": 2.16, "gap_type": "indirect", "valence_top_at": "A", "conduction_bottom_at": "Γ", "least_direct_gap_eV": 2.66, "least_direct_gap_at": "A", "sizes_of_the_largest_moments_within_atomic_spheres_μB": {"Co": 2.64, "Cu": 0.86}}, "ground_state": {"method": "r²SCAN+U", "program": "dft", "energy_above_hull_meV_per_atom": 18, "band_gap_eV": 0.0, "magnetic_order": "ferrimagnetic"}, "notes_on_the_results": {"notes": ["Those differ slightly, which adds to the error of any difference between the runs, and can by itself fail a check.", "Both edges belong to the majority spin.", "HSE06 was started in more than one way, since it can stay in whichever state of an open shell it begins with.", "The run that is given began from the ground state's own filling of the orbitals, with a U on the d or f orbitals in its semilocal first stage alone.", "It ends 15 meV per atom below the state that HSE06 reaches from r²SCAN+U's moments alone, on the same structure.", "The structure was relaxed as a metal's, since r²SCAN+U leaves it no gap.", "The remaining notes are on the crystal's structure and ground state.", "The ground state's Fermi level lies about 1.0 eV below a gap of about 1.7 eV, with 2 holes between them for every 15 atoms.", "The crystal comes out as a metal with its U, which suits insulators: a U favours moments, and an order of charges or orbitals that would open a gap can be missed."]}, "run_times": {"this_property": ["HSE06 single point with band energies (15 atoms, 98 k-points, bands at 5 k-points, spin-polarised): 62 s on 16 vCPUs (AMD EPYC).", "PBEsol+U single point (15 atoms, 16 k-points, spin-polarised): 22 s on 4 vCPUs (Intel Xeon).", "PBEsol+U single point (15 atoms, 16 k-points, spin-polarised): 14 s on 16 vCPUs (Intel Xeon).", "PBEsol+U search for the lowest filling of the orbitals (15 atoms, 16 k-points, spin-polarised, light settings): 6.3 min on 4 vCPUs (Intel Xeon).", "HSE06 single point with band energies, 3 runs (15 atoms, 98 k-points, bands at 5 k-points, spin-polarised): 14 to 20 min each on 16 vCPUs (Intel Xeon), summing to 48 min.", "Together these used 14 vCPU-hours."]}}